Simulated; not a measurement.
{"material": "amorphous Ge₄₉Te₃₂Se₁₉", "nominal_atomic_percent": {"Ge": 49.0, "Se": 19.0, "Te": 32.0}, "how_its_cells_were_made": "A learned potential (a NEP) cooled 6 melts of about 100 atoms (starting temperature 1200 K) at 0.7 to 2.1 K/ps, under 0.3 GPa, and another, PET-MAD, annealed them. VASP, in r²SCAN+rVV10 without spin, then relaxed each glass's atoms and volume at 0 K. The melts were cooled under a load, which was chosen to bring six trial glasses near their measured densities. So fast a quench leaves more disorder than a real glass has, and the composition may really crystallise or unmix.", "cell": "Number 3 of 6. One cell's values scatter about the glass's.", "atoms_in_the_cell": {"Ge": 49, "Se": 19, "Te": 32}, "structure": {"method": "A learned potential's quench, last relaxed in r²SCAN+rVV10 by our DFT code.", "cubic_cell_side_angstrom": 14.205, "positions_angstrom": {"Ge": [[9.81, 12.26, 7.44], [0.45, 6.03, 12.63], [0.89, 14.07, 0.49], [7.79, 11.56, 4.61], [3.61, 7.19, 12.15], [7.66, 7.53, 12.31], [11.95, 6.67, 2.17], [0.38, 12.01, 10.64], [4.92, 5.23, 3.16], [4.52, 2.19, 8.73], [0.69, 6.36, 4.19], [5.05, 13.92, 8.64], [7.39, 2.92, 7.18], [3.65, 11.86, 5.86], [2.03, 1.14, 6.73], [7.27, 11.38, 11.07], [11.71, 8.85, 11.9], [12.2, 9.42, 6.87], [3.11, 6.24, 9.01], [4.22, 9.69, 11.91], [12.49, 10.57, 0.96], [10.52, 5.21, 13.29], [12.31, 0.71, 8.81], [9.38, 6.2, 9.29], [0.92, 8.95, 3.5], [5.52, 8.55, 8.38], [9.77, 2.2, 6.31], [7.85, 4.29, 0.45], [12.42, 1.04, 12.51], [0.72, 1.93, 12.96], [11.05, 11.21, 11.33], [11.64, 7.02, 10.16], [11.97, 0.93, 0.83], [1.59, 5.45, 2.03], [13.18, 4.69, 7.15], [3.37, 13.43, 12.52], [5.15, 7.17, 1.62], [0.46, 12.53, 4.19], [9.96, 0.31, 3.8], [9.1, 8.8, 4.16], [6.38, 12.76, 1.45], [4.5, 5.12, 5.62], [8.47, 0.89, 14.15], [8.88, 4.57, 4.57], [2.74, 3.8, 9.54], [12.6, 14.03, 4.31], [11.38, 10.94, 8.84], [7.82, 9.21, 7.63], [6.11, 9.26, 2.62]], "Se": [[1.81, 7.59, 10.43], [3.31, 0.28, 0.47], [6.75, 2.84, 9.48], [12.64, 5.5, 4.3], [12.47, 5.23, 11.57], [6.05, 6.03, 13.96], [2.71, 13.18, 7.95], [9.82, 0.33, 8.19], [6.24, 10.22, 13.03], [6.64, 8.41, 4.8], [7.48, 11.63, 7.48], [13.22, 12.56, 8.46], [10.3, 11.96, 5.12], [3.32, 3.81, 2.08], [12.8, 12.64, 12.34], [8.72, 5.21, 11.53], [6.67, 2.48, 13.63], [9.21, 12.03, 12.53], [2.56, 11.21, 12.83]], "Te": [[3.68, 7.6, 6.71], [4.34, 10.59, 9.41], [10.05, 7.99, 13.76], [8.78, 9.11, 10.06], [13.41, 7.36, 8.23], [5.6, 13.91, 11.37], [10.0, 1.77, 12.01], [13.92, 8.75, 13.27], [0.78, 11.51, 1.73], [9.2, 6.52, 2.74], [13.43, 1.41, 6.33], [5.55, 6.57, 10.11], [1.18, 10.51, 5.83], [6.87, 3.51, 3.01], [9.99, 7.9, 6.58], [10.84, 12.93, 1.68], [7.12, 14.06, 3.85], [1.55, 0.29, 10.88], [7.19, 5.51, 6.52], [2.65, 7.72, 0.98], [1.82, 4.6, 5.85], [8.22, 10.65, 1.79], [12.36, 9.19, 3.33], [2.97, 3.77, 12.11], [0.21, 3.41, 9.3], [4.37, 11.14, 2.55], [13.91, 4.47, 0.55], [10.06, 2.44, 1.8], [14.02, 1.38, 2.54], [4.99, 2.35, 6.07], [10.78, 3.8, 8.34], [2.7, 14.01, 4.36]]}}, "density": {"method": "The volume that VASP's r²SCAN+rVV10 gave after the learned potential's quench.", "known_error": "It was about 4% under the measured density in 32 chalcogenide glasses and films.", "g_per_cm3": 5.3}, "thermal_conductivity": {"method": "Calculated by the harmonic theory of Allen and Feldman, in r²SCAN+rVV10 without spin, by our plane-wave PAW DFT code. That relaxed the cell's atoms again at its volume, to 0.003 eV/Å, and found its force constants by perturbation theory, at 300 eV and Γ. They were interpolated to 4×4×4 wavevectors. The long-ranged forces of the Born charges are left out in this cell, where the filled and empty levels at that k-point, which may be a defect's, lie within 0.5 eV, and the levels there are smeared by 0.05 eV. A mode's diffusivity sums its couplings to the others by the heat flux, and we gave that sum's delta function a Gaussian's standard deviation of 0.36 meV, which is four spacings of the lower half of the modes. The modes have Bose–Einstein statistics, and the structure is frozen at every temperature. Anharmonicity, the long free paths of sound waves, any electrons' heat and a film's interfaces are left out.", "known_error": "It usually reads low, and it failed its check on changes. For about 35 chalcogenide glasses and films at room temperature, it gave a median of about 0.75 of the measured value, and 0.6 to 1.15 for eight in ten. Most bulk selenides read about 0.7, as did Ge₂Sb₂Te₅, the best-measured film, while one laboratory's films and two Te-rich glasses mostly read high. It followed the changes among bulk Ge–Ga–Se glasses, but among like tellurides it did worse than assuming none. Other temperatures are unchecked, and many such glasses soften or crystallise below 600 K.", "cautions": ["Some of these results are doubtful; see the notes after them."], "at_300_k_w_per_m_k": 0.18, "along_x_y_and_z_at_300_k_w_per_m_k": [0.191, 0.186, 0.162], "by_temperature_w_per_m_k": {"100 K": 0.165, "150 K": 0.174, "200 K": 0.177, "250 K": 0.179, "300 K": 0.18, "400 K": 0.181, "500 K": 0.181, "600 K": 0.181}, "notes_on_the_results": {"cautions": ["In this cell, some interpolated modes away from Γ are imaginary, and are left out."]}}, "notes_on_the_results": {"remarks": ["1 of the 6 melts showed Bragg peaks at first, and ended amorphous only when cooled again, faster."]}, "run_times": ["r²SCAN+rVV10 relaxation, perturbation theory and Allen–Feldman sums in our DFT code (100 atoms): 712 s on 16 vCPUs (AMD EPYC)."]}